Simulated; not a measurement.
{"formula": "Ag", "space_group": "Fm-3m", "property": "sound speeds, the Debye temperature, and rough estimates of the thermal conductivity", "method": {"name": "Christoffel's equation for sound, starting from the crystal as relaxed in optB86b-vdW", "program": "VASP 6.6.1", "run_in": "optB86b-vdW", "by_quantity": ["Debye temperature, longitudinal speed of sound, transverse speed of sound: optB86b-vdW, from the elastic constants"], "in_general": "The elastic constants, from strained cells in the ground state's own method, give the speeds and the Debye temperature. Cahill's model gives the conductivity of a glass, and Slack's formula a rough one for the crystal, with no scattering calculated and the anharmonicity guessed from Poisson's ratio. In our test on 51 measured crystals, with r²SCAN's elastic constants, Slack's was typically off by a factor of 2.6, either way. The ground state's own program gives the stresses. Our own scripts fit the elastic constants to them, and apply the published formulas."}, "structure": {"cell": {"a": 4.094}, "sites": [["Ag", "4a", 0, 0, 0]], "relaxed_in": "optB86b-vdW", "starting_structure": "a measured one from the Crystallography Open Database"}, "values": {"longitudinal_sound_speed_of_a_polycrystal_in_km/s": 3.78, "shear_sound_speed_of_a_polycrystal_in_km/s": 1.74, "Debye_mean_of_the_sound_speeds_in_km/s": 1.93, "highest_sound_speed_in_any_direction_in_km/s": 4.05, "lowest_sound_speed_in_any_direction_in_km/s": 1.26, "acoustic_impedance_of_a_polycrystal_in_MRayl": 39.4, "Debye_temperature_from_the_elastic_constants_in_K": 222, "least_lattice_thermal_conductivity_at_300_K_by_Cahill's_model_in_W/(m_K)": 0.58, "lattice_thermal_conductivity_at_300_K_by_Slack's_formula_in_W/(m_K)": null}, "notes_on_the_results": {"notes": ["Sound, from the elastic constants by VASP's optB86b-vdW: in a polycrystal 3.78 km/s lengthwise and 1.74 in shear, from a bulk modulus of 107 GPa, a shear modulus of 31.5 GPa and a density of 10.44 g/cm³. Its acoustic impedance is 39.4 MRayl.", "The three waves' speeds in km/s are 3.52, 2.15 and 2.15 along a. Over all directions they range from 1.26 to 4.05.", "Debye temperature: 222 K, from a mean speed of 1.93 km/s, which is over the single crystal's directions and weights the slowest waves most.", "Cahill's model gives 0.58 W/(m K) at 300 K for the conductivity that its lattice would have as a glass, which is roughly the least that it could have.", "In optB86b-vdW it is a metal, whose electrons carry and scatter heat, so Slack's estimate is left out."]}, "run_times": {"this_calculation": ["The learned potential PET-OMat, finite-difference Hessian to precondition DFT's relaxation, 2 runs (1 atom): 1 s each on 4 vCPUs (AMD EPYC).", "VASP, optB86b-vdW relaxation in a fixed cell for the elastic constants, 2 runs (1 atom, 28×28×28 k-mesh, 1 step): 1.8 to 3.6 min each on 16 vCPUs (AMD EPYC).", "Together these used 86 vCPU-minutes."]}}